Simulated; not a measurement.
{"material": "amorphous SiO₂/largely crystalline HfO₂ with an oxide layer of 75% W and 25% Sr", "family": "dipole layers between amorphous silica and largely crystalline hafnia", "design": {"dopant": "W", "codopant": "Sr", "share": 25}, "added_cations_1e14_per_cm2": {"Sr": 1.81, "W": 5.44}, "method": "Learned potentials made this structure. NEP89 quenched the two films, and PET-MAD relaxed them, and then, with every mass set to 25 u, melted the middle of the stack at 5000 K, held it at 3200 K for 4.5 ps, cooled it to 1400 K in 9 ps and then to 100 K, and relaxed it. r²SCAN at 500 eV (PAW, Γ point, dipole correction) then relaxed it for up to 12 steps, towards 0.12 eV/Å. Atoms tagged 0 stayed where the potentials put them, and those tagged 2 moved as one body. The undoped stacks' and crystalline oxides' values were calculated beforehand in the DFT code, with the same PAW files. A threshold shift is the vacuum step of a blank, which is the same stack with a layer of HfO₂, less this stack's.", "check_against_measurements": "This method missed its check: for six elements, differences between mean shifts were 0.32 V off, where 0.25 was allowed and predicting no change gives 0.44. That supports a large change's direction, and not its size. The other quantities are unchecked. Measured with Sr alone, in other stacks: the most negative of five caps of unknown dose (Kirsch et al., Applied Physics Letters, 2008), whose shifts were 0.25 to 0.6 V in size (Sivasubramani et al., VLSI Symposium 2007). No measured shift was compared for W.", "limits": "There is no silicon channel, gate metal or fixed charge, and the layer was put at the interface by hand. The potentials have no explicit long-range electrostatics. PET-MAD's energies favour large dipoles more than r²SCAN's do, so it probably exaggerates differences between layers. The slab's free faces can set its gap. The melt's height is fixed by an assumed volume for each oxide, which the added thickness mostly repeats.", "note": "This is one small glass. Its step scatters from glass to glass by 0.6 to 1.2 V, depending on the layer, so only the mean of many is a prediction. A state's shares are as the DFT code divides it among the atoms, and another division would give other shares.", "zero_of_the_shifts": "The blank only adds HfO₂ to HfO₂, which should shift nothing, yet its vacuum step lies 0.26 ± 0.05 V from that of the stack with no layer, for an unknown cause. So the zero of these shifts is unsure by about that much, and those from the blank were mostly more negative than the measured ones.", "threshold_shift_of_all_cells_V": {"mean": -0.501, "standard_error": 0.077, "cells": 128, "mean_from_the_stack_with_no_layer": -0.236}, "r2SCAN": {"vacuum_step_hafnia_less_silica_eV": -0.993, "slab_gap_eV": 3.253, "highest_filled_state_shares": {"Si": 0.0, "O": 0.96, "Hf": 0.04, "W": 0.0, "Sr": 0.0}, "lowest_empty_state_shares": {"Si": 0.01, "O": 0.39, "Hf": 0.03, "W": 0.58, "Sr": 0.0}, "threshold_shift_V": -0.848, "largest_force_left_eV_per_angstrom": 0.104, "dopants": {"Sr": {"effective_coordination_number": 5.84, "oxygen_bond_angstrom": 2.569, "share_of_its_oxygens_on_Si": 0.4, "share_of_its_oxygens_on_Hf": 0.1}, "W": {"effective_coordination_number": 4.32, "oxygen_bond_angstrom": 1.821, "share_of_its_oxygens_on_Si": 0.17, "share_of_its_oxygens_on_Hf": 0.38}}, "Si_O_Si_bridges": 45, "oxygens_on_one_Si": 6, "O_O_bonds": 0}, "structure_from_the_learned_potentials": {"cell_angstrom": [10.5, 10.5, 30.0], "elements": "Si O O O O Si Si O O O Si O Si O O Si Si O Si Si O O O O O O O Si O O Si O O O O O O O Si O Si Si O O Si O Si O O O O Si O O O O Si O O O Si O O Si O O Si O O Si Si Si O O O O Hf O O Hf Hf O O O O O Hf O O O O O Hf O O O Hf O O O O O O Hf O O Hf Hf Hf O O O O O Hf O O Hf Hf Hf O O Hf O O Hf O O O O Hf Hf O O Hf O Hf O Hf Hf O Hf Hf O W W W O O O Sr O O O O O O O O O W O W W Sr O O O O O O O", "tags": "1111101001001000110101010100110100111100100110101001001000011110010110111121112112111211121211222122111121221212211111122222212121221122221222221111111111111111111111111111", "positions_angstrom": [[9.026, 3.605, 12.066], [5.744, 8.377, 14.43], [2.006, 8.19, 11.341], [8.896, 8.819, 9.617], [8.221, 4.912, 12.631], [1.683, 9.349, 5.728], [9.054, 7.184, 9.298], [3.358, 4.165, 8.324], [4.925, 0.256, 5.486], [6.572, 6.909, 12.193], [9.61, 0.079, 5.912], [5.833, 0.377, 7.952], [3.181, 1.56, 11.171], [0.012, 7.313, 8.604], [5.95, 8.423, 5.156], [5.747, 9.278, 8.222], [8.156, 1.864, 9.813], [2.628, 3.022, 11.654], [7.364, 8.308, 6.0], [5.793, 10.488, 10.958], [2.105, 6.207, 7.572], [0.139, 3.89, 11.887], [8.967, 1.576, 5.734], [4.701, 9.598, 16.76], [4.511, 8.769, 7.277], [5.481, 9.304, 9.817], [7.072, 8.589, 7.584], [4.584, 9.181, 5.683], [9.39, 0.9, 10.184], [2.128, 0.443, 11.684], [1.116, 0.447, 8.033], [4.614, 0.921, 11.596], [8.209, 4.13, 6.425], [3.106, 8.949, 5.005], [8.78, 7.402, 13.286], [2.382, 5.614, 12.105], [6.873, 1.04, 10.375], [6.224, 9.532, 12.191], [8.014, 2.541, 6.656], [8.266, 6.064, 8.325], [8.76, 8.033, 14.754], [0.682, 6.831, 7.2], [0.907, 7.991, 6.122], [10.392, 9.608, 11.702], [5.682, 8.121, 12.823], [1.533, 2.036, 8.018], [9.991, 9.916, 10.14], [8.243, 2.182, 8.228], [1.51, 4.808, 9.85], [2.145, 10.183, 7.04], [6.48, 2.259, 6.249], [1.492, 9.505, 12.118], [10.131, 0.107, 7.47], [10.202, 5.732, 6.544], [8.64, 2.488, 13.129], [7.892, 6.78, 5.831], [8.597, 5.654, 6.775], [3.987, 2.076, 7.058], [8.492, 9.428, 5.593], [8.873, 6.554, 10.767], [1.63, 4.321, 11.413], [3.488, 6.503, 9.898], [8.392, 3.253, 10.596], [5.31, 1.259, 6.69], [0.48, 10.253, 5.034], [3.44, 1.744, 9.582], [3.064, 2.584, 8.256], [0.96, 10.12, 9.424], [4.212, 7.616, 12.35], [2.675, 5.5, 8.891], [3.053, 6.952, 11.441], [8.114, 6.452, 12.191], [7.27, 9.526, 17.292], [4.624, 3.422, 15.003], [2.146, 9.228, 23.181], [8.451, 2.594, 19.82], [7.242, 9.243, 19.307], [2.175, 5.339, 19.433], [9.144, 9.228, 23.18], [3.942, 9.251, 19.632], [2.117, 6.771, 20.824], [3.896, 8.901, 24.994], [3.893, 7.895, 21.168], [9.273, 5.207, 19.267], [0.546, 0.04, 21.266], [2.141, 1.255, 22.98], [0.588, 4.053, 19.612], [0.367, 5.363, 21.32], [5.571, 5.379, 19.518], [5.645, 3.976, 23.18], [7.36, 0.316, 21.312], [9.146, 3.98, 23.183], [5.619, 6.792, 20.878], [10.484, 6.106, 17.032], [3.894, 1.209, 24.934], [0.394, 6.461, 24.944], [3.896, 10.34, 23.463], [5.55, 8.034, 19.232], [7.395, 6.46, 24.939], [2.146, 3.979, 23.178], [2.292, 8.105, 19.263], [5.621, 0.051, 19.356], [3.924, 0.037, 21.324], [5.542, 1.317, 20.899], [0.397, 3.65, 24.993], [7.456, 7.877, 20.958], [5.644, 7.755, 24.57], [0.394, 10.342, 23.464], [7.295, 4.187, 19.537], [7.393, 3.65, 24.995], [3.85, 5.383, 21.378], [0.394, 8.903, 24.993], [9.142, 1.256, 22.983], [3.881, 2.576, 21.246], [3.944, 4.054, 19.809], [9.142, 1.693, 16.186], [8.404, 7.41, 18.593], [9.256, 1.126, 20.829], [9.116, 6.66, 20.819], [9.144, 7.756, 24.57], [9.146, 6.507, 22.986], [3.896, 6.459, 24.942], [5.644, 2.504, 24.569], [5.642, 1.255, 22.983], [0.394, 1.209, 24.936], [2.169, 1.476, 20.837], [7.393, 8.901, 24.994], [2.384, 0.114, 19.331], [5.642, 6.503, 22.986], [0.223, 7.834, 20.608], [9.145, 2.504, 24.569], [2.144, 7.757, 24.574], [0.36, 2.553, 20.948], [5.78, 2.877, 19.682], [0.395, 5.094, 23.471], [5.646, 9.226, 23.178], [3.896, 5.093, 23.468], [7.395, 1.208, 24.94], [0.679, 9.45, 19.323], [7.395, 5.091, 23.468], [2.143, 6.507, 22.989], [2.145, 2.504, 24.566], [7.396, 10.342, 23.466], [3.894, 3.65, 24.994], [8.697, 6.094, 17.347], [0.308, 4.765, 15.468], [3.41, 3.616, 16.257], [0.273, 3.538, 17.576], [2.442, 2.174, 16.613], [1.487, 9.458, 13.713], [9.73, 0.6, 13.804], [0.585, 8.99, 17.367], [0.209, 0.974, 18.359], [0.534, 3.038, 14.995], [4.304, 4.02, 17.717], [8.165, 9.5, 14.775], [0.395, 5.624, 14.012], [10.348, 7.981, 15.093], [2.684, 8.125, 15.83], [2.24, 4.972, 15.949], [1.247, 9.01, 15.666], [8.048, 7.129, 15.939], [0.282, 1.823, 16.815], [6.166, 9.688, 15.837], [7.177, 3.103, 15.066], [0.977, 0.41, 15.7], [7.466, 5.263, 21.293], [7.384, 4.83, 17.592], [6.191, 0.847, 15.295], [8.972, 4.701, 15.726], [2.278, 2.884, 19.363], [9.127, 9.973, 19.594]]}, "structure_after_r2SCAN": {"cell_angstrom": [10.5, 10.5, 30.0], "elements": "Si O O O O Si Si O O O Si O Si O O Si Si O Si Si O O O O O O O Si O O Si O O O O O O O Si O Si Si O O Si O Si O O O O Si O O O O Si O O O Si O O Si O O Si O O Si Si Si O O O O Hf O O Hf Hf O O O O O Hf O O O O O Hf O O O Hf O O O O O O Hf O O Hf Hf Hf O O O O O Hf O O Hf Hf Hf O O Hf O O Hf O O O O Hf Hf O O Hf O Hf O Hf Hf O Hf Hf O W W W O O O Sr O O O O O O O O O W O W W Sr O O O O O O O", "tags": "1111101001001000110101010100110100111100100110101001001000011110010110111121112112111211121211222122111121221212211111122222212121221122221222221111111111111111111111111111", "positions_angstrom": [[9.265, 3.459, 12.135], [6.135, 8.304, 14.463], [2.43, 8.269, 11.165], [8.893, 8.694, 9.72], [8.341, 4.706, 12.664], [1.683, 9.349, 5.728], [9.097, 7.086, 9.343], [3.358, 4.165, 8.324], [4.925, 0.256, 5.486], [7.052, 6.99, 12.3], [9.61, 0.079, 5.912], [5.833, 0.377, 7.952], [3.25, 1.575, 11.164], [0.012, 7.313, 8.604], [5.95, 8.423, 5.156], [5.747, 9.278, 8.222], [8.238, 1.796, 9.812], [2.77, 3.057, 11.654], [7.364, 8.308, 6.0], [5.864, 10.472, 10.966], [2.105, 6.207, 7.572], [0.322, 3.967, 11.97], [8.967, 1.576, 5.734], [5.506, 9.076, 17.114], [4.511, 8.769, 7.277], [5.529, 9.296, 9.826], [7.072, 8.589, 7.584], [4.584, 9.181, 5.683], [9.403, 0.742, 10.157], [2.138, 0.496, 11.652], [1.116, 0.447, 8.033], [4.649, 0.865, 11.589], [8.209, 4.13, 6.425], [3.106, 8.949, 5.005], [9.448, 6.944, 13.304], [2.651, 5.666, 12.002], [6.899, 1.064, 10.371], [6.373, 9.552, 12.198], [8.014, 2.541, 6.656], [8.266, 6.064, 8.325], [9.393, 7.622, 14.754], [0.682, 6.831, 7.2], [0.907, 7.991, 6.122], [10.583, 9.428, 11.65], [6.009, 8.096, 12.851], [1.533, 2.036, 8.018], [10.045, 9.785, 10.142], [8.243, 2.182, 8.228], [1.544, 4.854, 9.888], [2.145, 10.183, 7.04], [6.48, 2.259, 6.249], [1.71, 9.45, 11.976], [10.131, 0.107, 7.47], [10.202, 5.732, 6.544], [9.098, 2.307, 13.222], [7.892, 6.78, 5.831], [8.597, 5.654, 6.775], [3.987, 2.076, 7.058], [8.492, 9.428, 5.593], [9.105, 6.334, 10.758], [1.796, 4.38, 11.446], [3.663, 6.457, 9.781], [8.631, 3.103, 10.666], [5.31, 1.259, 6.69], [0.48, 10.253, 5.034], [3.467, 1.743, 9.572], [3.064, 2.584, 8.256], [0.989, 10.055, 9.387], [4.602, 7.49, 12.267], [2.675, 5.5, 8.891], [3.383, 6.959, 11.339], [8.468, 6.256, 12.243], [8.142, 9.072, 17.245], [5.446, 3.022, 14.911], [3.288, 8.759, 23.142], [9.654, 2.186, 19.789], [8.353, 8.811, 19.285], [3.282, 4.877, 19.396], [10.286, 8.759, 23.141], [5.058, 8.801, 19.447], [3.245, 6.321, 20.761], [5.038, 8.433, 24.955], [5.0, 7.433, 21.045], [10.346, 4.837, 19.238], [1.671, -0.432, 21.211], [3.284, 0.786, 22.941], [1.67, 3.595, 19.62], [1.49, 4.898, 21.287], [6.69, 4.922, 19.479], [6.787, 3.507, 23.141], [8.499, -0.14, 21.26], [10.288, 3.511, 23.144], [6.724, 6.342, 20.834], [11.461, 5.771, 17.0], [5.037, 0.74, 24.895], [1.536, 5.992, 24.905], [5.039, 9.872, 23.424], [6.702, 7.58, 19.204], [8.537, 5.991, 24.9], [3.288, 3.51, 23.139], [3.382, 7.645, 19.175], [6.749, -0.384, 19.316], [5.042, -0.432, 21.259], [6.651, 0.839, 20.872], [1.54, 3.181, 24.954], [8.593, 7.422, 20.917], [6.787, 7.286, 24.531], [1.536, 9.874, 23.425], [8.43, 3.732, 19.546], [8.536, 3.181, 24.956], [4.98, 4.918, 21.337], [1.536, 8.434, 24.954], [10.285, 0.787, 22.944], [5.001, 2.115, 21.196], [5.068, 3.584, 19.77], [10.004, 1.428, 16.292], [9.434, 7.042, 18.474], [10.394, 0.664, 20.78], [10.243, 6.22, 20.83], [10.286, 7.287, 24.531], [10.288, 6.038, 22.947], [5.038, 5.99, 24.903], [6.786, 2.035, 24.53], [6.785, 0.786, 22.944], [1.537, 0.74, 24.897], [3.296, 1.008, 20.796], [8.535, 8.432, 24.955], [3.476, -0.328, 19.266], [6.785, 6.034, 22.947], [1.346, 7.379, 20.561], [10.287, 2.035, 24.53], [3.286, 7.288, 24.534], [1.494, 2.084, 20.952], [6.933, 2.421, 19.692], [1.538, 4.626, 23.432], [6.788, 8.757, 23.139], [5.038, 4.624, 23.429], [8.538, 0.74, 24.901], [1.8, 8.994, 19.26], [8.538, 4.623, 23.429], [3.286, 6.038, 22.95], [3.287, 2.035, 24.527], [8.538, 9.874, 23.427], [5.037, 3.182, 24.954], [9.672, 5.692, 17.296], [1.302, 4.408, 15.501], [4.349, 3.151, 16.269], [1.292, 3.186, 17.568], [3.367, 1.704, 16.572], [1.777, 9.267, 13.554], [10.178, 0.37, 13.922], [1.673, 8.612, 17.274], [1.247, 0.606, 18.342], [1.465, 2.681, 14.99], [5.414, 3.443, 17.653], [8.672, 9.043, 14.723], [1.443, 5.339, 14.101], [10.966, 7.697, 15.136], [3.45, 7.925, 15.3], [3.224, 4.557, 16.067], [1.956, 8.708, 15.487], [8.781, 6.651, 15.938], [1.202, 1.476, 16.81], [6.85, 9.312, 15.986], [7.925, 2.878, 15.364], [1.72, 0.086, 15.614], [8.598, 4.8, 21.282], [8.455, 4.334, 17.588], [6.876, 0.514, 15.634], [9.958, 4.37, 15.668], [3.367, 2.442, 19.338], [10.249, 9.516, 19.524]]}, "run_times": ["melt and quench of 2 cells with the learned potential PET-MAD, 64 runs (172 atoms): 2,326 to 5,954 s each on 4 vCPUs (AMD EPYC, Intel Xeon).", "r²SCAN relaxation, 128 runs (172 atoms): 147 to 1,812 s each on 16 vCPUs (AMD EPYC, Intel Xeon).", "HSE06 single point, 4 runs (172 atoms): 486 to 867 s each on 16 vCPUs (AMD EPYC, Intel Xeon)."]}